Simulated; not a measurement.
{"formula": "CsAu3S2", "space_group": "P-3m1", "property": "spin–orbit splittings at the band edges", "method": {"name": "r²SCAN with spin–orbit coupling", "program": "dft", "known_error": "In our tests on 11 semiconductors with no atom heavier than tellurium, r²SCAN's split-off energies were typically 5% under the measured ones (in Carrier and Wei, arXiv:cond-mat/0403409), while its gaps are usually too narrow, and its spin splittings have had only one test against measurement (Sakano et al., arXiv:1205.3005)."}, "notes": ["The bands, and so the gap, were made self-consistent with spin–orbit coupling, with no atom moved.", "The crystal has an inversion, which with time reversal keeps every level twofold, so no band's spins are split.", "The remaining notes are on the crystal's structure and ground state.", "The gap in r²SCAN+rVV10 is typically 20 to 30% too narrow, by our tests.", "With spin–orbit coupling a gap in r²SCAN+rVV10 is usually too narrow, so it needn't be nearer the real one than the gap without."], "caution": "The crystal's structure or ground state is in some doubt; see the notes after the results.", "values": {"r²SCAN_gap_without_the_coupling_eV": 2.15, "r²SCAN_gap_with_the_coupling_eV": 1.94, "valence_top_at": "A", "conduction_bottom_at": "A", "valence_spin_splitting_meV": 0, "valence_spin_splitting_coefficient_α_eV_Å": 0, "conduction_spin_splitting_meV": 0, "conduction_spin_splitting_coefficient_α_eV_Å": 0}, "structure": {"cell": {"a": 6.218, "c": 4.984}, "sites": [["Cs", "1a", 0, 0, 0], ["Au", "3f", 0.5, 0, 0.5], ["S", "2d", "1/3", "2/3", 0.2021]], "relaxed_in": "r²SCAN+rVV10", "starting_structure": "a measured one from the Crystallography Open Database"}, "ground_state": {"method": "r²SCAN+rVV10", "program": "dft", "energy_above_hull_meV_per_atom": 0, "magnetic_order": "none"}, "notes_on_the_results": {"notes": ["Without the coupling, neither edge is a threefold level that lies clear of the other bands, so no split-off energy is given.", "The remaining notes are on the crystal's structure and ground state.", "Learned potentials relaxed some other structures of this formula and put them higher, and DFT didn't calculate them, so one may still be lower."]}, "run_times": {"this_property": ["r²SCAN single point, 2 runs (6 atoms): 5 s (80 k-points) and 7 s (252 k-points) on 4 vCPUs (AMD EPYC).", "r²SCAN single point with band energies, 2 runs (6 atoms, 80 k-points): 5 s (bands at 18 k-points) and 9 s (bands at 69 k-points) on 4 vCPUs (AMD EPYC).", "r²SCAN+SOC single point with band energies (6 atoms, 80 k-points, with a search for the band edges over many further k-points): 7 s on 16 vCPUs (AMD EPYC).", "Together these used 3.6 vCPU-minutes."]}}